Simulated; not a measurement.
{"formula": "Rb2K3AtO6", "space_group": "C2/m", "property": "refractive index and optical absorption", "method": {"name": "r²SCAN by independent particles, moved to HSE06's gap, without excitons, local fields, phonons or spin–orbit coupling", "program": "dft", "known_error": "In our tests on 54 crystals with direct gaps over 1.2 eV, it missed the refractive index measured below the gap by 3% on average, while Abbe numbers were about a quarter too high, and absorption near the edge was often only half the measured."}, "notes": ["If p, d or f levels of At form a band edge, spin–orbit coupling mixes them, which can brighten a weak or forbidden transition, though not one that parity forbids.", "The onsets share the error of HSE06's gap. In our tests on 150 semiconductors to which it gave 1 to 4 eV, HSE06 missed the measured gap by 0.3 eV on average, and was up to about 1 eV too narrow in ionic ones.", "The remaining notes are on the crystal's structure and ground state.", "Nearly all the compounds of At from which the hull is built are copies of like elements' compounds, so a missing competing phase is likelier than usual.", "Spin–orbit coupling, left out unless a result names it, is strong in At. In our r²SCAN tests it raised four astatides' formation energies by 0.2 eV per At atom, lowered KAtF₄'s by as much, and narrowed the astatides' gaps by up to 0.9 eV.", "The gap in r²SCAN is typically 20 to 30% too narrow, by our tests."], "values": {"refractive_index_at_long_wavelengths": 1.76, "electronic_permittivity": 3.11, "refractive_index_at_589_nm": 1.82, "refractive_index_at_589_nm_by_polarisation": {"along a": 1.81, "along b": 1.82, "perpendicular to the ab plane": 1.83}, "birefringence_at_long_wavelengths": 0.015, "birefringence_at_589_nm": 0.02, "abbe_number": null, "onset_of_direct_absorption_at_1_per_μm_eV": 3.14, "onset_above_band_gap_eV": 0.5, "onset_of_direct_absorption_at_10_per_μm_eV": 3.63, "direct_absorption_at_589_nm_per_μm": 0, "efficiency_of_an_ideal_solar_cell_0.5_μm_thick_by_direct_absorption_percent": 3.5}, "structure": {"cell": {"a": 6.577, "b": 11.229, "c": 6.577, "beta": 112.38}, "sites": [["Rb", "4g", 0, 0.3211, 0], ["K", "2a", 0, 0, 0], ["K", "4h", 0, 0.1653, 0.5], ["At", "2d", 0, 0.5, 0.5], ["O", "4i", 0.3188, 0, 0.6875], ["O", "8j", 0.198, 0.3725, 0.6952]], "relaxed_in": "r²SCAN", "starting_structure": "a guess, made by putting other elements into another crystal's structure, with its cell estimated from like compounds, by learned potentials and a fit to DFT's volumes"}, "ground_state": {"method": "r²SCAN", "program": "dft", "energy_above_hull_meV_per_atom": 0, "magnetic_order": "none"}, "notes_on_the_results": {"notes": ["Every transition is moved up by 1.08 eV, which makes the least direct gap 2.67 eV, as in HSE06. The band gap in HSE06 is 2.63 eV, and without phonons nothing is absorbed between the two.", "The transition across r²SCAN's least direct gap, at Γ, is forbidden or nearly so: its Kane energy 2|p|²/m is under 0.01 eV. The first transition at that point whose mean Kane energy is 1 eV or more lies 0.68 eV higher.", "Direct absorption that is under 1 per μm, but can still matter in a thick piece, begins at the least direct gap of 2.67 eV.", "The polarisations' onsets lie close together: their spread, from where one reaches 1 per μm to where all do, is 0.08 eV.", "Up to 10 eV, the mean ε₂, smoothed by 0.1 eV, has peaks of 2.5 at 4.0 eV, 9.6 at 7.8 eV and 4.7 at 9.3 eV.", "The mean index rises by 0.0528 from 656 to 486 nm, for an Abbe number of 15.5, which doesn't count, since the crystal absorbs at or near those wavelengths.", "Sunlight (AM1.5G) offers 4.7 mA/cm² above the band gap of 2.63 eV, of which a film 500 nm thick on a mirror, with no reflection at its front, absorbs 1.7. With only the radiative loss of a perfect absorber with that gap, a film's efficiency would be 3.5%.", "Spin–orbit coupling, which is left out, widens the band gap by 0.05 eV, but hardly changes the least direct one."]}, "run_times": {"this_property": ["HSE06 single point with band energies (12 atoms, 40 k-points, bands at 3 k-points): 30 s on 16 vCPUs (Intel Xeon).", "r²SCAN single point with independent-particle optics, 2 runs (12 atoms, 84 k-points): 12 s (1 k-point for the optics, 20 empty bands) and 3.3 min (45 empty bands, k·p interpolation between the k-points) on 4 vCPUs (AMD EPYC).", "Together these used 22 vCPU-minutes."]}}